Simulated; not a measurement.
{"material": "amorphous SiO₂/largely crystalline HfO₂ with an oxide layer of 75% Nb and 25% Ta", "family": "dipole layers between amorphous silica and largely crystalline hafnia", "design": {"dopant": "Ta", "codopant": "Nb", "share": 75}, "added_cations_1e14_per_cm2": {"Nb": 5.44, "Ta": 1.81}, "method": "Learned potentials made this structure. NEP89 quenched the two films, and PET-MAD relaxed them, and then, with every mass set to 25 u, melted the middle of the stack at 5000 K, held it at 3200 K for 4.5 ps, cooled it to 1400 K in 9 ps and then to 100 K, and relaxed it. r²SCAN at 500 eV (PAW, Γ point, dipole correction) then relaxed it for up to 12 steps, towards 0.12 eV/Å. Atoms tagged 0 stayed where the potentials put them, and those tagged 2 moved as one body. The undoped stacks' and crystalline oxides' values were calculated beforehand in the DFT code, with the same PAW files. A threshold shift is the vacuum step of a blank, which is the same stack with a layer of HfO₂, less this stack's.", "check_against_measurements": "This method missed its check: for six elements, differences between mean shifts were 0.32 V off, where 0.25 was allowed and predicting no change gives 0.44. That supports a large change's direction, and not its size. The other quantities are unchecked. No measured shift was compared for Nb.", "limits": "There is no silicon channel, gate metal or fixed charge, and the layer was put at the interface by hand. The potentials have no explicit long-range electrostatics. PET-MAD's energies favour large dipoles more than r²SCAN's do, so it probably exaggerates differences between layers. The slab's free faces can set its gap. The melt's height is fixed by an assumed volume for each oxide, which the added thickness mostly repeats.", "note": "This is one small glass. Its step scatters from glass to glass by 0.6 to 1.2 V, depending on the layer, so only the mean of many is a prediction. A state's shares are as the DFT code divides it among the atoms, and another division would give other shares.", "zero_of_the_shifts": "The blank only adds HfO₂ to HfO₂, which should shift nothing, yet its vacuum step lies 0.26 ± 0.05 V from that of the stack with no layer, for an unknown cause. So the zero of these shifts is unsure by about that much, and those from the blank were mostly more negative than the measured ones.", "threshold_shift_of_all_cells_V": {"mean": -0.292, "standard_error": 0.065, "cells": 128, "mean_from_the_stack_with_no_layer": -0.027}, "r2SCAN": {"vacuum_step_hafnia_less_silica_eV": -1.414, "slab_gap_eV": 3.308, "highest_filled_state_shares": {"Si": 0.0, "O": 0.95, "Hf": 0.04, "Nb": 0.0, "Ta": 0.0}, "lowest_empty_state_shares": {"Si": 0.0, "O": 0.32, "Hf": 0.06, "Nb": 0.55, "Ta": 0.06}, "threshold_shift_V": -0.678, "largest_force_left_eV_per_angstrom": 0.118, "dopants": {"Nb": {"effective_coordination_number": 4.59, "oxygen_bond_angstrom": 1.906, "share_of_its_oxygens_on_Si": 0.15, "share_of_its_oxygens_on_Hf": 0.7}, "Ta": {"effective_coordination_number": 4.38, "oxygen_bond_angstrom": 1.921, "share_of_its_oxygens_on_Si": 0.2, "share_of_its_oxygens_on_Hf": 0.7}}, "Si_O_Si_bridges": 46, "oxygens_on_one_Si": 5, "O_O_bonds": 0}, "structure_from_the_learned_potentials": {"cell_angstrom": [10.5, 10.5, 30.0], "elements": "Si O Si Si Si O O O O Si O O Si O O O O O Si O O Si O O Si Si O Si O Si O O O O Si O O Si O Si O O O Si Si O Si Si Si O Si O O O Si O O O O O O O O Si O O O O O Si O O O Hf Hf Hf Hf Hf Hf O Hf O Hf O O O O O Hf Hf O O O O Hf O O O Hf O O O O O Hf O O O O Hf Hf Hf Hf O O O O O O O O Hf O Hf O O O Hf O O O O Hf O O O O Hf O Hf O O Hf O O O O O O O Nb O O Nb O Ta O Ta O O O O Nb O Nb O O O O Nb O Nb", "tags": "1111011000111011111000110010011000100100011110010011110001100100001101111212212111112121222112222111121212112122121122111121122111221122222212221111111111111111111111111111", "positions_angstrom": [[9.138, 8.507, 11.548], [9.176, 10.048, 12.048], [4.488, 7.969, 9.839], [1.146, 7.385, 9.936], [8.864, 7.868, 6.467], [10.015, 2.015, 11.86], [0.884, 5.781, 10.19], [5.533, 2.681, 6.804], [7.373, 4.471, 6.165], [2.384, 2.802, 9.02], [3.121, 4.767, 11.548], [9.157, 3.979, 10.413], [4.722, 4.548, 11.683], [10.433, 10.126, 8.695], [3.738, 9.409, 9.742], [8.661, 1.111, 9.899], [7.844, 8.385, 10.595], [3.216, 1.629, 9.802], [7.399, 7.517, 9.311], [9.747, 3.645, 5.516], [7.304, 3.575, 8.609], [9.928, 2.061, 5.896], [6.476, 7.734, 13.549], [8.995, 7.508, 12.852], [4.35, 5.27, 8.924], [6.373, 3.944, 7.315], [2.294, 7.358, 11.128], [0.784, 9.171, 7.683], [3.167, 4.187, 8.805], [1.835, 5.768, 11.6], [0.698, 4.304, 12.094], [6.188, 0.344, 5.786], [8.029, 0.079, 7.631], [1.421, 7.861, 8.369], [10.476, 3.304, 11.001], [2.064, 2.247, 7.557], [4.922, 0.519, 8.138], [5.772, 1.536, 12.079], [10.311, 8.581, 6.546], [8.949, 4.845, 6.297], [3.718, 6.763, 9.004], [7.231, 8.822, 19.446], [4.943, 7.718, 11.373], [8.445, 4.615, 9.134], [4.303, 0.438, 9.611], [1.906, 10.106, 7.0], [2.13, 1.106, 6.423], [8.779, 1.023, 11.515], [5.07, 1.144, 6.638], [5.334, 5.141, 7.656], [5.142, 7.179, 12.863], [3.887, 7.606, 13.811], [5.421, 0.688, 10.747], [7.733, 5.97, 9.644], [7.746, 10.481, 6.025], [3.649, 1.097, 5.84], [9.071, 6.394, 5.792], [5.267, 4.953, 10.221], [5.198, 3.057, 12.006], [9.815, 1.931, 7.525], [0.899, 1.515, 5.425], [10.366, 6.122, 18.719], [9.45, 4.824, 7.854], [9.256, 0.728, 8.464], [8.181, 7.773, 7.952], [7.981, 8.925, 5.586], [10.411, 2.894, 14.451], [7.393, 1.514, 12.196], [8.751, 1.072, 5.308], [7.967, 7.598, 14.132], [5.89, 7.975, 9.018], [1.023, 2.953, 9.852], [1.707, 8.999, 21.564], [7.062, 9.174, 24.262], [3.544, 5.499, 20.535], [8.812, 6.589, 23.164], [5.31, 1.338, 23.161], [3.751, 2.295, 20.344], [5.31, 6.587, 23.165], [9.983, 1.074, 18.923], [6.891, 4.793, 20.548], [9.173, 1.023, 15.924], [3.712, 1.577, 14.68], [2.493, 3.822, 20.318], [1.809, 10.468, 24.632], [7.04, 1.302, 18.997], [0.065, 5.181, 22.684], [5.131, 3.894, 20.815], [0.061, 9.176, 24.263], [1.81, 6.588, 23.168], [0.057, 10.43, 22.679], [2.083, 1.092, 20.988], [6.198, 4.631, 16.423], [3.559, 10.425, 22.677], [0.061, 3.924, 24.265], [7.062, 2.451, 22.873], [1.808, 2.774, 24.689], [9.133, 8.745, 17.486], [5.499, 7.699, 19.243], [4.844, 5.622, 18.668], [7.31, 6.525, 18.427], [8.812, 8.025, 24.69], [8.056, 6.526, 15.356], [5.31, 10.466, 24.634], [6.834, 10.458, 20.589], [0.062, 7.706, 22.873], [1.255, 2.68, 16.78], [3.901, 5.518, 15.644], [8.809, 10.467, 24.638], [8.972, 7.654, 19.194], [8.812, 1.338, 23.163], [3.561, 9.174, 24.262], [0.299, 10.435, 20.496], [1.81, 8.028, 24.692], [5.35, 1.256, 21.128], [5.551, 6.404, 20.997], [7.063, 10.424, 22.678], [3.56, 7.7, 22.876], [2.575, 4.82, 17.781], [8.718, 1.012, 21.028], [3.796, 0.29, 16.29], [2.797, 9.427, 17.418], [0.06, 2.458, 22.87], [5.177, 1.181, 17.585], [1.644, 6.124, 21.056], [7.062, 7.701, 22.874], [8.808, 5.216, 24.635], [0.594, 4.521, 17.489], [7.6, 3.939, 18.74], [8.764, 6.249, 20.867], [5.311, 2.774, 24.687], [3.557, 5.173, 22.682], [10.45, 5.062, 20.581], [3.472, 7.615, 19.953], [7.058, 5.175, 22.68], [3.56, 2.451, 22.874], [5.309, 5.215, 24.637], [3.559, 3.922, 24.265], [8.812, 2.775, 24.691], [1.808, 1.34, 23.16], [9.255, 4.34, 16.639], [5.311, 8.025, 24.688], [7.061, 3.922, 24.263], [1.81, 5.217, 24.644], [6.594, 10.497, 16.711], [2.788, 3.336, 14.081], [2.239, 7.895, 16.21], [1.148, 5.335, 15.544], [8.664, 3.631, 20.989], [9.679, 8.877, 20.468], [1.137, 4.098, 14.038], [4.515, 2.908, 18.521], [5.192, 9.182, 20.749], [8.302, 9.96, 16.379], [3.94, 0.479, 19.033], [2.683, 6.669, 14.937], [4.602, 8.596, 17.761], [3.18, 9.43, 20.649], [1.04, 10.282, 16.706], [5.278, 5.556, 12.817], [4.667, 2.632, 16.122], [10.402, 3.576, 19.164], [8.729, 2.373, 19.479], [1.808, 9.625, 19.173], [0.598, 1.279, 15.788], [10.4, 8.178, 10.609], [1.836, 0.908, 14.425], [8.291, 9.064, 14.762], [5.022, 0.923, 13.376], [4.314, 4.424, 17.284], [1.67, 6.091, 13.264], [7.741, 5.339, 16.937]]}, "structure_after_r2SCAN": {"cell_angstrom": [10.5, 10.5, 30.0], "elements": "Si O Si Si Si O O O O Si O O Si O O O O O Si O O Si O O Si Si O Si O Si O O O O Si O O Si O Si O O O Si Si O Si Si Si O Si O O O Si O O O O O O O O Si O O O O O Si O O O Hf Hf Hf Hf Hf Hf O Hf O Hf O O O O O Hf Hf O O O O Hf O O O Hf O O O O O Hf O O O O Hf Hf Hf Hf O O O O O O O O Hf O Hf O O O Hf O O O O Hf O O O O Hf O Hf O O Hf O O O O O O O Nb O O Nb O Ta O Ta O O O O Nb O Nb O O O O Nb O Nb", "tags": "1111011000111011111000110010011000100100011110010011110001100100001101111212212111112121222112222111121212112122121122111121122111221122222212221111111111111111111111111111", "positions_angstrom": [[9.184, 8.537, 11.544], [9.227, 10.083, 12.019], [4.502, 7.967, 9.836], [1.177, 7.395, 9.939], [8.864, 7.868, 6.467], [10.027, 2.066, 11.89], [0.921, 5.798, 10.209], [5.533, 2.681, 6.804], [7.373, 4.471, 6.165], [2.384, 2.802, 9.02], [3.142, 4.774, 11.546], [9.183, 4.012, 10.422], [4.741, 4.552, 11.674], [10.433, 10.126, 8.695], [3.753, 9.409, 9.75], [8.688, 1.147, 9.896], [7.884, 8.379, 10.603], [3.223, 1.629, 9.798], [7.412, 7.52, 9.318], [9.747, 3.645, 5.516], [7.304, 3.575, 8.609], [9.928, 2.061, 5.896], [6.57, 7.687, 13.523], [9.092, 7.58, 12.881], [4.35, 5.27, 8.924], [6.373, 3.944, 7.315], [2.334, 7.388, 11.122], [0.784, 9.171, 7.683], [3.167, 4.187, 8.805], [1.877, 5.802, 11.62], [0.733, 4.353, 12.137], [6.188, 0.344, 5.786], [8.029, 0.079, 7.631], [1.421, 7.861, 8.369], [10.506, 3.353, 11.035], [2.064, 2.247, 7.557], [4.922, 0.519, 8.138], [5.803, 1.547, 12.085], [10.311, 8.581, 6.546], [8.949, 4.845, 6.297], [3.718, 6.763, 9.004], [7.504, 9.018, 19.552], [4.996, 7.701, 11.356], [8.448, 4.616, 9.138], [4.311, 0.439, 9.619], [1.906, 10.106, 7.0], [2.13, 1.106, 6.423], [8.815, 1.06, 11.51], [5.07, 1.144, 6.638], [5.334, 5.141, 7.656], [5.218, 7.173, 12.846], [3.987, 7.666, 13.786], [5.415, 0.678, 10.777], [7.735, 5.97, 9.647], [7.746, 10.481, 6.025], [3.649, 1.097, 5.84], [9.071, 6.394, 5.792], [5.279, 4.959, 10.211], [5.221, 3.062, 11.983], [9.815, 1.931, 7.525], [0.899, 1.515, 5.425], [10.612, 6.323, 18.778], [9.45, 4.824, 7.854], [9.256, 0.728, 8.464], [8.181, 7.773, 7.952], [7.981, 8.925, 5.586], [10.562, 2.974, 14.52], [7.422, 1.529, 12.186], [8.751, 1.072, 5.308], [8.048, 7.663, 14.146], [5.906, 7.981, 9.019], [1.042, 2.968, 9.883], [1.983, 9.19, 21.688], [7.329, 9.368, 24.345], [3.801, 5.685, 20.61], [9.079, 6.784, 23.246], [5.577, 1.532, 23.243], [4.011, 2.489, 20.422], [5.577, 6.781, 23.247], [10.257, 1.299, 19.005], [7.145, 4.99, 20.646], [9.381, 1.068, 15.957], [3.859, 1.728, 14.752], [2.744, 4.012, 20.417], [2.076, 10.663, 24.714], [7.309, 1.53, 19.101], [0.332, 5.375, 22.766], [5.388, 4.088, 20.892], [0.328, 9.37, 24.346], [2.077, 6.782, 23.25], [0.325, 10.624, 22.761], [2.343, 1.292, 21.073], [6.405, 4.759, 16.533], [3.826, 10.619, 22.759], [0.328, 4.118, 24.347], [7.329, 2.645, 22.955], [2.076, 2.968, 24.771], [9.299, 8.848, 17.466], [5.754, 7.895, 19.318], [5.075, 5.816, 18.74], [7.534, 6.727, 18.477], [9.079, 8.219, 24.773], [8.204, 6.629, 15.394], [5.577, 10.66, 24.716], [7.088, 10.67, 20.664], [0.329, 7.901, 22.955], [1.466, 2.864, 16.862], [4.062, 5.699, 15.707], [9.076, 10.661, 24.72], [9.214, 7.837, 19.247], [9.079, 1.533, 23.245], [3.828, 9.368, 24.344], [0.572, 10.642, 20.574], [2.078, 8.222, 24.774], [5.607, 1.458, 21.212], [5.82, 6.598, 21.069], [7.33, 10.618, 22.76], [3.827, 7.894, 22.958], [2.775, 5.039, 17.892], [8.994, 1.181, 21.104], [4.02, 0.454, 16.376], [3.044, 9.569, 17.488], [0.328, 2.652, 22.952], [5.37, 1.405, 17.636], [1.906, 6.332, 21.131], [7.329, 7.895, 22.956], [9.075, 5.41, 24.717], [0.808, 4.715, 17.561], [7.858, 4.164, 18.84], [9.024, 6.449, 20.942], [5.578, 2.968, 24.77], [3.824, 5.367, 22.764], [10.726, 5.276, 20.66], [3.734, 7.795, 20.039], [7.326, 5.369, 22.762], [3.827, 2.645, 22.956], [5.576, 5.41, 24.72], [3.827, 4.117, 24.347], [9.08, 2.969, 24.773], [2.075, 1.534, 23.242], [9.463, 4.503, 16.722], [5.578, 8.22, 24.77], [7.328, 4.116, 24.345], [2.078, 5.411, 24.726], [6.789, 10.689, 16.839], [2.915, 3.455, 14.101], [2.439, 8.087, 16.222], [1.328, 5.469, 15.589], [8.922, 3.801, 21.086], [10.018, 9.058, 20.456], [1.255, 4.2, 14.083], [4.74, 3.13, 18.595], [5.455, 9.387, 20.812], [8.432, 10.049, 16.379], [4.22, 0.68, 19.106], [2.802, 6.802, 14.977], [4.839, 8.715, 17.811], [3.443, 9.602, 20.751], [1.268, 10.461, 16.879], [5.303, 5.548, 12.814], [4.79, 2.835, 16.177], [10.663, 3.792, 19.255], [8.986, 2.571, 19.572], [2.098, 9.811, 19.272], [0.795, 1.422, 15.928], [10.44, 8.195, 10.607], [2.003, 1.015, 14.556], [8.265, 9.16, 14.759], [5.102, 0.989, 13.431], [4.511, 4.637, 17.351], [1.768, 6.155, 13.285], [7.945, 5.5, 17.023]]}, "run_times": ["melt and quench of 2 cells with the learned potential PET-MAD, 64 runs (172 atoms): 2,526 to 6,703 s each on 4 vCPUs (AMD EPYC, Intel Xeon).", "r²SCAN relaxation, 128 runs (172 atoms): 105 to 1,336 s each on 16 vCPUs (AMD EPYC, Intel Xeon).", "HSE06 single point, 4 runs (172 atoms): 536 to 884 s each on 16 vCPUs (AMD EPYC)."]}